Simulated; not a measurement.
{"formula": "SmOI", "space_group": "P4/nmm", "property": "Bader charges", "method": {"name": "r²SCAN+rVV10, with Bader's analysis of the density", "program": "our DFT code", "known_error": "In our tests on ten compounds of lanthanides with 4f in the core, our DFT code's charge on the lanthanide was 0.03 to 0.08 e higher than VASP's, and no other element's differed by more."}, "notes": ["A Bader charge is not an oxidation state: in a salt it's usually smaller, and in an alloy it also counts how the atoms share the space.", "Our own script averages the atoms' charges, and gives any maximum of the density on a bond between two like atoms of a non-metal or metalloid to those atoms.", "The values leave out spin–orbit coupling.", "The remaining notes are on the crystal's structure and ground state.", "Sm is calculated as trivalent, with its 4f electrons held in the core, so their moment and levels are left out. Its PAW file is pslibrary's, regenerated with an added f projector that was set by agreement with VASP.", "Sm's empty 4f level may really lie below the conduction band, and narrow the gap.", "The gap in r²SCAN+rVV10 is usually too narrow, unless a real 4f level lies inside it.", "With spin–orbit coupling a gap in r²SCAN+rVV10 is usually too narrow, so it needn't be nearer the real one than the gap without.", "The ground state's values with spin–orbit coupling are our DFT code's without it, plus the changes that VASP finds in r²SCAN, since our DFT code can't add it with our PAW files that hold 4f electrons in the core."], "caution": "The crystal's structure or ground state is in some doubt; see the notes after the results.", "structure": {"origin_choice": 2, "cell": {"a": 4.004, "c": 9.206}, "sites": [["Sm", "2c", 0.25, 0.25, 0.1234], ["O", "2a", 0.75, 0.25, 0], ["I", "2c", 0.25, 0.25, 0.6725]], "relaxed_in": "r²SCAN+rVV10", "starting_structure": "a calculated one from the Materials Project"}, "values": {"mean_charges_e": {"Sm": 2.1, "O": -1.39, "I": -0.71}, "mean_basin_volumes_Å3": {"Sm": 16.8, "O": 12.8, "I": 44.2}}, "ground_state": {"method": "r²SCAN+rVV10", "program": "our DFT code", "energy_above_hull_meV_per_atom": 0, "magnetic_order_without_4f_moments": "none"}, "notes_on_the_results": {"notes": ["The remaining notes are on the crystal's structure and ground state.", "Learned potentials relaxed some other structures of this formula and put them higher, and DFT didn't calculate them, so one may still be lower.", "The ground state's band edges weren't searched for again with spin–orbit coupling, so its gap with that may be too wide."]}, "run_times": {"this_property": ["Our DFT code, r²SCAN+rVV10 single point with Bader charges (6 atoms, 256 k-points): 16 s on 4 vCPUs (Intel Xeon)."]}}